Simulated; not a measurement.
{"formula": "SrZnSb2", "space_group": "Pnma", "property": "surface energy and work function", "of": {"face": "(1 0 0)", "terminations": ["half a plane of Sr, with Sb at 1.40 Å beneath it as cut", "half a plane of Sr, with 2 Sb at 2.64 Å beneath it as cut"]}, "method": {"name": "r²SCAN+rVV10 on a slab", "program": "dft", "known_error": "In our r²SCAN tests, work functions were 0.2 eV too low on average and up to 0.7 (37 faces of 16 crystals), and five elements' mean surface energies within 21% of measurement; compounds' are untested."}, "notes": ["The surface stress is rough: in our test on one face of a metal, it went from 0.8 to 1.9 N/m with the mesh and the thickness.", "The cut leaves half of one plane on each side, and a face that ends in a whole plane can have very different values.", "The cut breaks 20.6 Sr–Sb (3.40 to 3.47 Å) and 10.3 Sr–Zn (3.75 to 3.77 Å) bonds per nm², for the two new faces together.", "The slab's two sides differ, so its energy and stress are their means, and any pair of numbers is in the order of the terminations.", "The slab is bare and stoichiometric. A learned potential (PET-OMat) chose its cut and starting positions, from which r²SCAN+rVV10 relaxed it, with its middle held. A reconstruction may have been missed, and no other thickness was tried.", "The values leave out spin–orbit coupling."], "caution": "Some of these results are doubtful; see the notes after them.", "values": {"mean_surface_energy_J_per_m2": 0.86, "work_function_eV": [2.52, 1.93], "mean_tensile_surface_stress_averaged_over_directions_N_per_m": -0.2, "outer_atoms_move_out_from_slab_middle_A": [{"Sr": -0.58}, {"Sr": -0.35}]}, "structure": {"cell": {"a": 22.764, "b": 4.381, "c": 4.428}, "sites": [["Sr", "4c", 0.1162, 0.25, 0.2267], ["Zn", "4c", 0.2501, 0.25, 0.7261], ["Sb", "4c", 0.0013, 0.25, 0.7181], ["Sb", "4c", 0.3223, 0.25, 0.2265]], "relaxed_in": "r²SCAN+rVV10", "starting_structure": "a measured one from the Crystallography Open Database", "slab": {"atoms": 32, "thickness_A": 22.8, "surface_cell": {"a": 6.23, "b": 6.23, "gamma": 89.4}}}, "ground_state": {"method": "r²SCAN+rVV10", "program": "dft", "energy_above_hull_meV_per_atom": 0, "magnetic_order": "none"}, "notes_on_the_results": {"notes": ["Those differ slightly, which adds to the error of any difference between the runs, and can by itself fail a check.", "The final run, on a finer mesh than the relaxation's, leaves forces of up to 0.14 eV/Å, so the moves are rough.", "The remaining notes are on the crystal's structure and ground state.", "The ground state's bands, in r²SCAN+rVV10, touch or overlap only slightly, and that functional can close a real gap."]}, "run_times": {"this_property": ["The learned potential PET-OMat, first guess at the structure, which DFT may not use (16 atoms): 9 s on 4 vCPUs (AMD EPYC).", "The learned potential PET-OMat, screening and relaxations of candidate slabs, 3 runs (at most 112 atoms): from 56 s (1 face) to 9.9 min (15 faces) on 16 vCPUs (AMD EPYC), summing to 12 min.", "r²SCAN+rVV10 relaxation in a fixed cell, 3 runs (48 atoms, 18 k-points, cell with vacuum): from 2.0 min (6 steps) to 3.8 min (7 steps) on 16 vCPUs (Intel Xeon), summing to 8.7 min.", "r²SCAN+rVV10 single point, 5 runs: from 34 s (32 atoms, 243 k-points) to 2.5 min (48 atoms, 39 k-points, cell with vacuum) on 16 vCPUs, summing to 8.1 min.", "r²SCAN+rVV10 single point (16 atoms, 585 k-points): 2.4 min on 4 vCPUs (Intel Xeon Platinum 8375C).", "r²SCAN+rVV10 single point with band energies (48 atoms, 39 k-points, bands at 15 k-points, cell with vacuum): 3.6 min on 16 vCPUs (Intel Xeon).", "r²SCAN+rVV10 relaxation in a fixed cell (32 atoms, 36 k-points, cell with vacuum, 4 steps): 9.9 min on 16 vCPUs (Intel Xeon).", "r²SCAN+rVV10 single point (32 atoms, 81 k-points, cell with vacuum): 3.3 min on 16 vCPUs (AMD EPYC).", "Together these used 12 vCPU-hours.", "These runs were for 4 cuts of its faces together."]}}